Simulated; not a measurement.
{"material": "WSi₂ on Cd₂SeTe(110)", "family": "semiconductors under one contact", "design": {"semiconductor": "Cd2SeTe", "face": "(110)", "contact": "WSi2"}, "name": "WSi₂ on Cd₂SeTe(110)", "semiconductor": "Cd2SeTe", "semiconductor_face": "(110)", "contact": "WSi2", "contact_structure": "MoSi₂ type", "contact_space_group": "I4/mmm", "spin": "none, so any magnetic order is left out", "terminating_element": null, "segregated_element": null, "method": "Periodic cells of alternating semiconductor and contact, each with two interfaces and its own orientation of the contact, which takes the strain. The learned potential PET-MAD chose each cell's endings and arrangement. Our DFT code then relaxed all but the semiconductor's middle in r²SCAN (PAW, 480 eV). A barrier joins r²SCAN's Fermi level to the bulk's HSE06 band edges through the electrostatic potential in that middle, with spin–orbit coupling in the valence edge. It and the interface energy are means of the cell's two interfaces. The interface energy is against the bulk semiconductor and the strained contact, whose strain energy is the learned potential's, at the chemical potentials given, which are in the middle of any range that is left free, and against the pure element for any added atoms. That with no reservoir has each cell at the potentials that favour it least, of those that the two crystals allow with the difference between the two mixed elements held as given. A relaxation has settled once its forces are under 0.12 eV/Å and the next step promises under 0.03 eV, or once they are under 0.35 eV/Å and two steps have gained under 0.03 eV.", "check_against_measurements": {"summary": "The calculated electron barriers were compared with 84 published values, for cleanly laid metals and a few silicides on 16 semiconductors, and their difference between two semiconductors under one contact was 0.42 eV off (root mean square), or 0.38 eV without two partly finished cases. Diamond, SiC, GaN and ZnO were then set aside, as their barriers had been 0.6 to 1.2 eV off in separate checks of changing the contact, and on the other eleven it was 0.30 eV off, against 0.58 eV for predicting none, with barriers that were 0.16 eV too low on average, and nearly 0.4 eV on ZnS, ZnTe and CdTe. The difference between two contacts on one III–V crystal was worse than predicting none, and so was that between two nitrides or other such compounds on Si or Ge. On Ge, counting a later comparison, six of the seven contacts that were calculated under 0.35 eV measure 0.49 to 0.60. The ordered alloys, InAs, GaSb, AlSb, AlP, BP, BAs, BeTe, CdSe, the polar faces of CdS, compound contacts on any of these but Si and Ge, hole barriers, interface energies and the effect of changing the face are unchecked.", "properties": {"electron barrier": {"bar": "missed, with an error in a change of 0.42 eV, against a bar of 0.40 and 1.50 for predicting no change, once two partly finished cases are counted", "least_change_taken_as_resolved": "0.45 eV"}}, "failed": {"a barrier's change between two contacts on one III–V crystal": "an error in a change of 0.22 eV, against a bar of 0.40 and 0.17 for predicting no change", "a barrier's change between two nitrides or other such compounds on Si or Ge": "an error in a change of 0.36 eV, against a bar of 0.40 and 0.26 for predicting no change"}}, "notes": ["every interface is clean and at 0 K; the search lets the outer 3 to 4 Å of each crystal mix, which for a reactive metal can take up most or all of the contact, as that may be only 11 Å thick", "the search is short and can miss the lowest arrangement, and the barriers have no image lowering or band bending", "the k-mesh is shifted to leave out the zone's centre, so states at a band's very edge aren't sampled; a negative barrier means that the Fermi level lies in the band, and its size is rough", "VASP supplied the band edges' small steps from the k-mesh to the true extrema, and the spin–orbit shift", "the two mixed elements' chemical potentials differ as the energies of formation of CdSe and CdTe do, or as nearly as the contact allows", "Cd₂SeTe is an ordered crystal, which stands for the alloy with equal parts", "a parent compound's calculated gap is 0.2 to 0.4 eV too narrow, so this crystal's is probably narrower than the real alloy's"], "caution": "Some of these results are doubtful; see the notes after them.", "electron_barrier_eV": 0.0, "hole_barrier_eV": 1.1, "hse06_band_gap_eV": 1.1, "interface_energy_J_per_m2": 1.93, "interface_energy_with_no_reservoir_J_per_m2": 2.18, "values_are": "means over the cells", "cells_without_a_result": 0, "barrier_standard_error_eV": 0.18, "barrier_standard_error_is": "from the difference between a cell's two interfaces", "chemical_potentials_against_the_elements_eV": {"Cd": -0.55, "Se": -0.95, "Te": -0.55, "W": -0.47, "Si": -0.23}, "cells": [{"contact_face": "(001)", "contact_strains_percent": [5.1, -1.5], "area_angstrom2": 85.4, "formula": "Cd33Se18Si64Te15W32", "electron_barrier_eV": -0.12, "hole_barrier_eV": 1.22, "interface_energy_J_per_m2": 2.28, "k_mesh": [4, 2, 1], "largest_force_eV_per_angstrom": 0.091, "relaxation_settled": true, "thickest_mixed_layer_angstrom": 0.0, "contact_atoms": 96, "contact_atoms_over_3.6_angstrom_from_the_semiconductors": 76, "structure_from_the_learned_potential": {"lattice_angstrom": [[0.0, 6.324, 0.0], [-13.502, 0.0, 0.0], [5.051, -1.567, 40.802]], "species": ["Si", "Si", "Si", "Si", "Si", "Si", "Si", "Si", "W", "W", "W", "W", "W", "W", "W", "W", "Si", "Si", "Si", "Si", "Si", "Si", "Si", "Si", "Cd", "Cd", "Cd", "Se", "Se", "Se", "Te", "Te", "Te", "Cd", "Cd", "Cd", "Se", "Cd", "Se", "Cd", "Se", "Cd", "Cd", "Te", "Cd", "Te", "Cd", "Te", "Se", "Cd", "Se", "Cd", "Se", "Cd", "Cd", "Te", "Cd", "Te", "Cd", "Te", "Se", "Cd", "Se", "Cd", "Se", "Cd", "Cd", "Te", "Cd", "Te", "Cd", "Te", "Se", "Cd", "Se", "Cd", "Se", "Cd", "Cd", "Cd", "Cd", "Te", "Te", "Te", "Se", "Se", "Se", "Cd", "Cd", "Cd", "Si", "Si", "Si", "Si", "Si", "Si", "Si", "Si", "W", "W", "W", "W", "W", "W", "W", "W", "Si", "Si", "Si", "Si", "Si", "Si", "Si", "Si", "Si", "Si", "Si", "Si", "Si", "Si", "Si", "Si", "W", "W", "W", "W", "W", "W", "W", "W", "Si", "Si", "Si", "Si", "Si", "Si", "Si", "Si", "Si", "Si", "Si", "Si", "Si", "Si", "Si", "Si", "W", "W", "W", "W", "W", "W", "W", "W", "Si", "Si", "Si", "Si", "Si", "Si", "Si", "Si"], "cartesian_positions_angstrom": [[-2.246, 4.86, -15.913], [-2.246, 1.704, -15.913], [-12.37, 1.704, -15.886], [-5.625, 1.705, -15.877], [-5.629, 4.85, -15.868], [-12.367, 4.85, -15.874], [-8.999, 4.842, -15.829], [-8.999, 1.702, -15.819], [-3.927, 3.28, -14.663], [-0.568, 3.28, -14.668], [-3.92, 0.127, -14.662], [-0.573, 0.127, -14.667], [-7.288, 0.105, -14.603], [-10.716, 0.104, -14.606], [-10.707, 3.276, -14.545], [-7.294, 3.276, -14.542], [-2.238, 4.93, -13.414], [-5.566, 1.649, -13.378], [-12.424, 1.651, -13.386], [-2.239, 1.658, -13.392], [-8.996, 1.64, -13.293], [-12.465, 4.914, -13.322], [-5.525, 4.917, -13.319], [-8.995, 4.939, -13.298], [-7.116, 2.859, -11.456], [-10.886, 2.859, -11.456], [-2.258, 3.356, -11.266], [-4.918, 4.511, -11.029], [-13.085, 4.509, -11.036], [-9.001, 4.716, -10.928], [-2.246, 1.554, -9.12], [-6.799, 1.593, -8.991], [-11.196, 1.591, -8.992], [-4.574, 6.254, -9.009], [-13.416, 6.252, -9.01], [-8.994, -0.056, -8.682], [-9.004, 4.639, -6.638], [-11.329, 3.279, -6.739], [-4.459, 4.758, -6.773], [-6.68, 3.28, -6.738], [-0.046, 4.757, -6.775], [-2.253, 3.202, -6.797], [-9.002, 6.213, -4.5], [-11.252, 1.58, -4.5], [-4.501, 6.213, -4.5], [-6.751, 1.58, -4.5], [0.0, 6.213, -4.5], [-2.25, 1.58, -4.5], [-9.002, 4.744, -2.25], [-11.252, 3.273, -2.25], [-4.501, 4.744, -2.25], [-6.751, 3.273, -2.25], [0.0, 4.744, -2.25], [-2.25, 3.273, -2.25], [-9.002, 6.213, 0.0], [-11.252, 1.58, 0.0], [-4.501, 6.213, 0.0], [-6.751, 1.58, 0.0], [0.0, 6.213, 0.0], [-2.25, 1.58, 0.0], [-9.002, 4.744, 2.25], [-11.252, 3.273, 2.25], [-4.501, 4.744, 2.25], [-6.751, 3.273, 2.25], [0.0, 4.744, 2.25], [-2.25, 3.273, 2.25], [-9.002, 6.213, 4.5], [-11.252, 1.58, 4.5], [-4.501, 6.213, 4.5], [-6.751, 1.58, 4.5], [0.0, 6.213, 4.5], [-2.25, 1.58, 4.5], [-9.004, 4.638, 6.635], [-11.33, 3.281, 6.741], [-4.46, 4.76, 6.775], [-6.679, 3.28, 6.74], [-0.048, 4.758, 6.773], [-2.255, 3.202, 6.8], [-8.997, -0.062, 8.684], [-13.422, 6.26, 9.008], [-4.581, 6.252, 9.019], [-11.195, 1.589, 8.986], [-6.803, 1.591, 8.988], [-2.252, 1.557, 9.122], [-9.005, 4.71, 10.931], [-13.081, 4.516, 11.03], [-4.926, 4.51, 11.036], [-2.246, 3.364, 11.265], [-10.897, 2.856, 11.454], [-7.123, 2.854, 11.454], [-9.009, 4.95, 13.3], [-5.536, 4.921, 13.322], [-9.009, 1.658, 13.296], [-12.484, 4.921, 13.321], [-2.26, 1.678, 13.394], [-5.58, 1.667, 13.383], [-12.44, 1.667, 13.381], [-2.263, 4.938, 13.415], [-10.716, 3.289, 14.549], [-7.306, 3.29, 14.552], [-10.724, 0.117, 14.604], [-7.296, 0.117, 14.608], [-3.933, 0.139, 14.667], [-0.587, 0.139, 14.664], [-0.583, 3.292, 14.668], [-3.943, 3.292, 14.672], [-9.008, 1.714, 15.821], [-9.008, 4.858, 15.831], [-5.638, 4.865, 15.874], [-12.38, 4.865, 15.87], [-12.382, 1.717, 15.881], [-5.636, 1.717, 15.885], [-2.259, 1.716, 15.915], [-2.258, 4.874, 15.916], [-7.329, 3.294, 17.144], [-3.956, 3.296, 17.187], [-0.563, 3.296, 17.183], [-10.689, 3.294, 17.14], [-7.324, 0.126, 17.149], [-3.951, 0.129, 17.196], [-0.567, 0.129, 17.192], [-10.693, 0.126, 17.145], [-9.009, 1.713, 18.438], [-5.644, 1.714, 18.472], [-2.264, 1.714, 18.491], [-12.38, 1.714, 18.463], [-9.009, 4.872, 18.438], [-5.642, 4.874, 18.469], [-2.264, 4.876, 18.491], [-12.381, 4.874, 18.46], [-7.323, 3.292, 19.726], [-3.95, 3.293, 19.751], [-0.57, 3.293, 19.744], [-10.692, 3.292, 19.718], [-7.323, 0.132, 19.726], [-3.95, 0.132, 19.755], [-0.57, 0.133, 19.745], [-10.692, 0.132, 19.72], [-9.006, 1.712, 21.051], [-5.633, 1.712, 21.078], [-2.264, 1.712, 21.085], [-12.386, 1.712, 21.061], [-9.006, 4.875, 21.05], [-5.634, 4.875, 21.076], [-2.264, 4.875, 21.085], [-12.386, 4.875, 21.058], [-10.697, 0.134, 22.316], [-7.318, 0.133, 22.334], [-3.952, 0.133, 22.369], [-0.581, 0.134, 22.345], [-10.697, 3.296, 22.316], [-7.319, 3.293, 22.336], [-3.952, 3.292, 22.368], [-0.58, 3.294, 22.346], [-9.001, 1.717, 23.615], [-5.628, 1.715, 23.659], [-2.267, 1.715, 23.663], [-12.393, 1.717, 23.621], [-9.005, 4.874, 23.606], [-5.631, 4.87, 23.652], [-2.263, 4.87, 23.657], [-12.389, 4.874, 23.611]]}, "structure_relaxed_in_r2scan": {"lattice_angstrom": [[0.0, 6.324, 0.0], [-13.502, 0.0, 0.0], [5.042, -1.534, 40.755]], "species": ["Si", "Si", "Si", "Si", "Si", "Si", "Si", "Si", "W", "W", "W", "W", "W", "W", "W", "W", "Si", "Si", "Si", "Si", "Si", "Si", "Si", "Si", "Cd", "Cd", "Cd", "Se", "Se", "Se", "Te", "Te", "Te", "Cd", "Cd", "Cd", "Se", "Cd", "Se", "Cd", "Se", "Cd", "Cd", "Te", "Cd", "Te", "Cd", "Te", "Se", "Cd", "Se", "Cd", "Se", "Cd", "Cd", "Te", "Cd", "Te", "Cd", "Te", "Se", "Cd", "Se", "Cd", "Se", "Cd", "Cd", "Te", "Cd", "Te", "Cd", "Te", "Se", "Cd", "Se", "Cd", "Se", "Cd", "Cd", "Cd", "Cd", "Te", "Te", "Te", "Se", "Se", "Se", "Cd", "Cd", "Cd", "Si", "Si", "Si", "Si", "Si", "Si", "Si", "Si", "W", "W", "W", "W", "W", "W", "W", "W", "Si", "Si", "Si", "Si", "Si", "Si", "Si", "Si", "Si", "Si", "Si", "Si", "Si", "Si", "Si", "Si", "W", "W", "W", "W", "W", "W", "W", "W", "Si", "Si", "Si", "Si", "Si", "Si", "Si", "Si", "Si", "Si", "Si", "Si", "Si", "Si", "Si", "Si", "W", "W", "W", "W", "W", "W", "W", "W", "Si", "Si", "Si", "Si", "Si", "Si", "Si", "Si"], "cartesian_positions_angstrom": [[-2.246, 4.806, -15.818], [-2.246, 1.649, -15.867], [-12.371, 1.678, -15.824], [-5.622, 1.679, -15.819], [-5.626, 4.787, -15.844], [-12.368, 4.787, -15.848], [-8.997, 4.776, -15.812], [-8.997, 1.649, -15.77], [-3.919, 3.228, -14.588], [-0.569, 3.228, -14.592], [-3.938, 0.068, -14.63], [-0.553, 0.068, -14.632], [-7.291, 0.038, -14.578], [-10.705, 0.038, -14.581], [-10.692, 3.241, -14.44], [-7.304, 3.24, -14.438], [-2.245, 5.172, -13.191], [-5.592, 1.588, -13.329], [-12.4, 1.585, -13.334], [-2.246, 1.539, -13.373], [-8.999, 1.608, -13.254], [-12.486, 4.863, -13.279], [-5.507, 4.86, -13.277], [-8.998, 4.892, -13.256], [-7.178, 2.82, -11.42], [-10.818, 2.825, -11.42], [-2.29, 3.44, -11.35], [-5.035, 4.497, -10.978], [-12.974, 4.483, -10.991], [-8.996, 4.791, -10.898], [-2.246, 1.608, -9.182], [-6.804, 1.58, -8.943], [-11.197, 1.579, -8.946], [-4.547, 6.281, -9.059], [-13.448, 6.272, -9.077], [-9.001, -0.066, -8.619], [-9.002, 4.611, -6.6], [-11.355, 3.31, -6.74], [-4.44, 4.788, -6.785], [-6.65, 3.312, -6.738], [-0.058, 4.792, -6.79], [-2.247, 3.213, -6.817], [-9.002, 6.213, -4.5], [-11.252, 1.58, -4.5], [-4.501, 6.213, -4.5], [-6.751, 1.58, -4.5], [0.0, 6.213, -4.5], [-2.25, 1.58, -4.5], [-9.002, 4.744, -2.25], [-11.252, 3.273, -2.25], [-4.501, 4.744, -2.25], [-6.751, 3.273, -2.25], [0.0, 4.744, -2.25], [-2.25, 3.273, -2.25], [-9.002, 6.213, 0.0], [-11.252, 1.58, 0.0], [-4.501, 6.213, 0.0], [-6.751, 1.58, 0.0], [0.0, 6.213, 0.0], [-2.25, 1.58, 0.0], [-9.002, 4.744, 2.25], [-11.252, 3.273, 2.25], [-4.501, 4.744, 2.25], [-6.751, 3.273, 2.25], [0.0, 4.744, 2.25], [-2.25, 3.273, 2.25], [-9.002, 6.213, 4.5], [-11.252, 1.58, 4.5], [-4.501, 6.213, 4.5], [-6.751, 1.58, 4.5], [0.0, 6.213, 4.5], [-2.25, 1.58, 4.5], [-9.003, 4.621, 6.608], [-11.354, 3.315, 6.74], [-4.446, 4.798, 6.795], [-6.652, 3.313, 6.741], [-0.063, 4.792, 6.788], [-2.258, 3.216, 6.82], [-9.007, -0.052, 8.625], [-13.464, 6.297, 9.057], [-4.561, 6.285, 9.081], [-11.204, 1.596, 8.956], [-6.812, 1.596, 8.96], [-2.261, 1.626, 9.196], [-9.018, 4.817, 10.915], [-12.976, 4.526, 10.993], [-5.034, 4.509, 11.011], [-2.205, 3.466, 11.369], [-10.837, 2.845, 11.434], [-7.192, 2.856, 11.432], [-9.016, 4.928, 13.275], [-5.526, 4.901, 13.298], [-9.014, 1.645, 13.274], [-12.51, 4.899, 13.296], [-2.264, 1.575, 13.391], [-5.621, 1.621, 13.354], [-12.422, 1.623, 13.351], [-2.269, 5.206, 13.211], [-10.71, 3.278, 14.458], [-7.323, 3.278, 14.461], [-10.725, 0.076, 14.599], [-7.31, 0.076, 14.602], [-3.96, 0.111, 14.65], [-0.574, 0.109, 14.649], [-0.593, 3.269, 14.608], [-3.945, 3.268, 14.614], [-9.018, 1.688, 15.79], [-9.018, 4.814, 15.833], [-5.646, 4.829, 15.868], [-12.389, 4.827, 15.864], [-12.393, 1.718, 15.84], [-5.645, 1.718, 15.845], [-2.266, 1.689, 15.887], [-2.268, 4.846, 15.838], [-7.332, 3.268, 17.143], [-3.953, 3.274, 17.173], [-0.583, 3.275, 17.169], [-10.702, 3.267, 17.14], [-7.329, 0.102, 17.142], [-3.954, 0.101, 17.191], [-0.581, 0.101, 17.188], [-10.706, 0.102, 17.137], [-9.016, 1.687, 18.416], [-5.648, 1.688, 18.449], [-2.271, 1.693, 18.462], [-12.386, 1.689, 18.44], [-9.016, 4.843, 18.423], [-5.649, 4.845, 18.453], [-2.268, 4.848, 18.461], [-12.387, 4.844, 18.445], [-7.332, 3.269, 19.71], [-3.96, 3.272, 19.733], [-0.576, 3.27, 19.725], [-10.702, 3.267, 19.707], [-7.333, 0.106, 19.712], [-3.961, 0.106, 19.735], [-0.575, 0.107, 19.727], [-10.702, 0.107, 19.703], [-9.012, 1.688, 21.042], [-5.64, 1.688, 21.065], [-2.271, 1.689, 21.074], [-12.398, 1.69, 21.049], [-9.012, 4.853, 21.045], [-5.64, 4.851, 21.068], [-2.271, 4.85, 21.071], [-12.398, 4.852, 21.052], [-10.704, 0.115, 22.316], [-7.322, 0.111, 22.33], [-3.956, 0.11, 22.362], [-0.588, 0.111, 22.338], [-10.702, 3.268, 22.314], [-7.327, 3.265, 22.322], [-3.956, 3.265, 22.354], [-0.585, 3.266, 22.331], [-9.021, 1.698, 23.604], [-5.64, 1.691, 23.634], [-2.271, 1.691, 23.639], [-12.39, 1.698, 23.608], [-9.019, 4.848, 23.585], [-5.645, 4.85, 23.635], [-2.267, 4.85, 23.639], [-12.391, 4.848, 23.589]]}}, {"contact_face": "(101)", "contact_strains_percent": [6.7, -1.5], "area_angstrom2": 56.9, "formula": "Cd19Se12Si40Te12W20", "electron_barrier_eV": 0.23, "hole_barrier_eV": 0.86, "interface_energy_J_per_m2": 1.55, "rough_electron_barriers_at_the_semiconductors_upper_and_lower_faces_from_the_field_in_its_middle_eV": [0.78, -0.31], "depth_of_the_deepest_atom_whose_bonding_differs_from_the_bulks_angstrom": 4.4, "k_mesh": [4, 4, 1], "largest_force_eV_per_angstrom": 0.036, "relaxation_settled": true, "thickest_mixed_layer_angstrom": 0.0, "contact_atoms": 60, "contact_atoms_over_3.6_angstrom_from_the_semiconductors": 43, "structure_from_the_learned_potential": {"lattice_angstrom": [[0.0, 6.324, 0.0], [-9.002, 0.0, 0.0], [0.762, 0.694, 40.328]], "species": ["Si", "Si", "Si", "Si", "Si", "Si", "Si", "Si", "W", "W", "W", "W", "Si", "Si", "Si", "Si", "Se", "Te", "Se", "Te", "Te", "Te", "Cd", "Cd", "Se", "Cd", "Se", "Cd", "Cd", "Te", "Cd", "Te", "Se", "Cd", "Se", "Cd", "Cd", "Te", "Cd", "Te", "Se", "Cd", "Se", "Cd", "Cd", "Te", "Cd", "Te", "Se", "Cd", "Se", "Cd", "Cd", "Te", "Te", "Cd", "Cd", "Se", "Se", "Si", "Si", "Si", "Si", "W", "W", "W", "W", "Si", "Si", "Si", "Si", "Si", "Si", "Si", "Si", "W", "W", "W", "W", "Si", "Si", "Si", "Si", "Si", "Si", "Si", "Si", "W", "W", "W", "W", "Si", "Si", "Si", "Si", "Si", "Si", "Si", "Si", "W", "W", "W", "W"], "cartesian_positions_angstrom": [[-0.987, 1.705, -16.963], [-0.993, 4.872, -16.96], [-5.491, 3.281, -16.952], [-5.5, 0.142, -16.911], [-2.954, 3.298, -16.047], [-7.507, 4.894, -16.015], [-2.926, 0.134, -15.973], [-7.529, 1.629, -15.926], [-0.395, 0.116, -15.084], [-0.44, 3.304, -15.039], [-4.762, 1.767, -14.984], [-4.837, 4.849, -14.982], [-6.692, 3.22, -14.284], [-2.222, 1.775, -14.136], [-2.264, 4.796, -14.124], [-7.43, 5.757, -13.698], [-5.355, 0.192, -13.043], [-4.136, 3.331, -12.683], [-1.639, 0.125, -12.584], [-8.279, 3.607, -12.392], [-2.242, 1.714, -9.25], [-6.724, 1.66, -9.25], [-8.998, 0.358, -8.371], [-4.47, 0.351, -8.338], [-4.502, 4.666, -6.685], [-6.755, 3.164, -6.862], [0.002, 4.679, -6.698], [-2.246, 3.178, -6.849], [-4.501, 6.213, -4.5], [-6.751, 1.58, -4.5], [0.0, 6.213, -4.5], [-2.25, 1.58, -4.5], [-4.501, 4.744, -2.25], [-6.751, 3.273, -2.25], [0.0, 4.744, -2.25], [-2.25, 3.273, -2.25], [-4.501, 6.213, 0.0], [-6.751, 1.58, 0.0], [0.0, 6.213, 0.0], [-2.25, 1.58, 0.0], [-4.501, 4.744, 2.25], [-6.751, 3.273, 2.25], [0.0, 4.744, 2.25], [-2.25, 3.273, 2.25], [-4.501, 6.213, 4.5], [-6.751, 1.58, 4.5], [0.0, 6.213, 4.5], [-2.25, 1.58, 4.5], [-4.504, 4.991, 6.84], [-6.524, 3.351, 6.714], [0.003, 4.57, 6.597], [-2.482, 3.36, 6.707], [-8.959, 0.137, 8.34], [-6.718, 1.686, 9.035], [-2.07, 1.84, 9.095], [-4.301, 1.163, 10.75], [-8.745, 2.594, 10.81], [-0.024, 5.442, 11.174], [-4.531, 4.083, 11.18], [-6.21, 3.971, 12.703], [-1.728, 5.571, 12.702], [-6.139, 0.837, 12.718], [-1.641, 2.382, 12.737], [-7.965, 5.569, 13.612], [-3.471, 3.981, 13.616], [-3.469, 0.837, 13.64], [-7.97, 2.389, 13.65], [-5.372, 5.563, 14.521], [-0.858, 0.808, 14.525], [-0.871, 3.99, 14.527], [-5.366, 2.408, 14.529], [-2.857, 5.574, 15.513], [-7.355, 3.98, 15.516], [-2.839, 2.394, 15.522], [-7.339, 0.826, 15.525], [-0.253, 2.403, 16.535], [-4.738, 3.984, 16.519], [-0.239, 5.564, 16.517], [-4.752, 0.821, 16.531], [-6.644, 2.404, 17.487], [-2.142, 3.984, 17.481], [-6.641, 5.56, 17.483], [-2.145, 0.819, 17.486], [-4.141, 2.403, 18.468], [-8.645, 3.983, 18.469], [-4.142, 5.565, 18.468], [-8.643, 0.821, 18.468], [-1.543, 2.403, 19.46], [-6.038, 3.984, 19.46], [-1.542, 5.564, 19.457], [-6.038, 0.821, 19.456], [-7.933, 2.403, 20.43], [-3.442, 3.984, 20.432], [-7.932, 5.557, 20.431], [-3.442, 0.821, 20.432], [-5.433, 2.397, 21.419], [-0.937, 3.985, 21.41], [-5.432, 5.57, 21.421], [-0.936, 0.821, 21.409], [-2.845, 2.403, 22.394], [-7.323, 3.973, 22.404], [-2.848, 5.57, 22.402], [-7.322, 0.818, 22.372]]}, "structure_relaxed_in_r2scan": {"lattice_angstrom": [[0.0, 6.324, 0.0], [-9.002, 0.0, 0.0], [0.819, 0.698, 40.361]], "species": ["Si", "Si", "Si", "Si", "Si", "Si", "Si", "Si", "W", "W", "W", "W", "Si", "Si", "Si", "Si", "Se", "Te", "Se", "Te", "Te", "Te", "Cd", "Cd", "Se", "Cd", "Se", "Cd", "Cd", "Te", "Cd", "Te", "Se", "Cd", "Se", "Cd", "Cd", "Te", "Cd", "Te", "Se", "Cd", "Se", "Cd", "Cd", "Te", "Cd", "Te", "Se", "Cd", "Se", "Cd", "Cd", "Te", "Te", "Cd", "Cd", "Se", "Se", "Si", "Si", "Si", "Si", "W", "W", "W", "W", "Si", "Si", "Si", "Si", "Si", "Si", "Si", "Si", "W", "W", "W", "W", "Si", "Si", "Si", "Si", "Si", "Si", "Si", "Si", "W", "W", "W", "W", "Si", "Si", "Si", "Si", "Si", "Si", "Si", "Si", "W", "W", "W", "W"], "cartesian_positions_angstrom": [[-1.012, 1.703, -16.966], [-1.023, 4.887, -16.967], [-5.535, 3.272, -16.974], [-5.537, 0.14, -16.951], [-2.952, 3.306, -16.064], [-7.488, 4.88, -16.062], [-2.96, 0.121, -15.952], [-7.539, 1.63, -15.96], [-0.399, 0.111, -15.096], [-0.403, 3.313, -15.086], [-4.774, 1.781, -15.014], [-4.874, 4.864, -14.989], [-6.748, 3.197, -14.328], [-2.214, 1.782, -14.182], [-2.242, 4.804, -14.136], [-7.387, 5.736, -13.764], [-5.356, 0.227, -13.042], [-4.073, 3.353, -12.725], [-1.571, 0.151, -12.599], [-8.261, 3.589, -12.412], [-2.231, 1.704, -9.226], [-6.717, 1.648, -9.248], [-8.986, 0.349, -8.352], [-4.465, 0.339, -8.334], [-4.496, 4.663, -6.678], [-6.744, 3.164, -6.866], [0.016, 4.672, -6.69], [-2.239, 3.191, -6.838], [-4.501, 6.213, -4.5], [-6.751, 1.58, -4.5], [0.0, 6.213, -4.5], [-2.25, 1.58, -4.5], [-4.501, 4.744, -2.25], [-6.751, 3.273, -2.25], [0.0, 4.744, -2.25], [-2.25, 3.273, -2.25], [-4.501, 6.213, 0.0], [-6.751, 1.58, 0.0], [0.0, 6.213, 0.0], [-2.25, 1.58, 0.0], [-4.501, 4.744, 2.25], [-6.751, 3.273, 2.25], [0.0, 4.744, 2.25], [-2.25, 3.273, 2.25], [-4.501, 6.213, 4.5], [-6.751, 1.58, 4.5], [0.0, 6.213, 4.5], [-2.25, 1.58, 4.5], [-4.526, 4.99, 6.837], [-6.549, 3.359, 6.715], [-0.021, 4.557, 6.585], [-2.503, 3.37, 6.696], [-9.04, 0.09, 8.354], [-6.81, 1.68, 9.04], [-2.159, 1.808, 9.082], [-4.404, 1.19, 10.731], [-8.856, 2.591, 10.785], [-0.073, 5.449, 11.146], [-4.579, 4.099, 11.142], [-6.229, 3.967, 12.679], [-1.748, 5.575, 12.685], [-6.132, 0.839, 12.772], [-1.64, 2.386, 12.774], [-7.971, 5.566, 13.605], [-3.493, 3.987, 13.603], [-3.514, 0.837, 13.636], [-8.002, 2.391, 13.644], [-5.382, 5.536, 14.518], [-0.866, 0.79, 14.515], [-0.87, 4.011, 14.52], [-5.381, 2.436, 14.522], [-2.819, 5.568, 15.51], [-7.326, 3.981, 15.508], [-2.806, 2.398, 15.514], [-7.314, 0.827, 15.512], [-0.22, 2.406, 16.518], [-4.706, 3.984, 16.514], [-0.211, 5.565, 16.506], [-4.71, 0.818, 16.518], [-6.623, 2.406, 17.482], [-2.113, 3.986, 17.482], [-6.622, 5.563, 17.482], [-2.116, 0.821, 17.481], [-4.096, 2.401, 18.459], [-8.611, 3.981, 18.457], [-4.1, 5.568, 18.462], [-8.608, 0.825, 18.458], [-1.517, 2.405, 19.464], [-6.004, 3.986, 19.458], [-1.511, 5.565, 19.466], [-6.005, 0.824, 19.45], [-7.914, 2.404, 20.424], [-3.413, 3.984, 20.447], [-7.912, 5.559, 20.431], [-3.414, 0.826, 20.433], [-5.395, 2.4, 21.418], [-0.896, 3.985, 21.415], [-5.396, 5.573, 21.415], [-0.9, 0.823, 21.415], [-2.806, 2.388, 22.422], [-7.309, 3.969, 22.402], [-2.827, 5.583, 22.428], [-7.278, 0.82, 22.372]]}}, {"contact_face": "(112)", "contact_strains_percent": [5.4, -1.3], "area_angstrom2": 85.4, "formula": "Cd34Se19Si55Te19W24", "electron_barrier_eV": -0.11, "hole_barrier_eV": 1.21, "interface_energy_J_per_m2": 1.96, "rough_electron_barriers_at_the_semiconductors_upper_and_lower_faces_from_the_field_in_its_middle_eV": [-0.19, -0.03], "k_mesh": [4, 2, 1], "largest_force_eV_per_angstrom": 0.029, "relaxation_settled": true, "thickest_mixed_layer_angstrom": 0.0, "contact_atoms": 79, "contact_atoms_over_3.6_angstrom_from_the_semiconductors": 55, "structure_from_the_learned_potential": {"lattice_angstrom": [[0.0, 6.324, 0.0], [-13.502, 0.0, 0.0], [-0.584, -2.43, 40.127]], "species": ["W", "W", "W", "W", "Si", "Si", "Si", "Si", "Si", "Si", "Si", "Si", "W", "W", "W", "W", "Si", "Si", "Si", "Si", "Si", "Si", "Si", "Si", "Cd", "Se", "Se", "Se", "Te", "Te", "Cd", "Cd", "Te", "Cd", "Se", "Cd", "Se", "Cd", "Se", "Cd", "Cd", "Te", "Cd", "Te", "Cd", "Te", "Se", "Cd", "Se", "Cd", "Se", "Cd", "Cd", "Te", "Cd", "Te", "Cd", "Te", "Se", "Cd", "Se", "Cd", "Se", "Cd", "Cd", "Te", "Cd", "Te", "Cd", "Te", "Se", "Cd", "Se", "Cd", "Se", "Cd", "Cd", "Cd", "Te", "Te", "Cd", "Te", "Se", "Se", "Cd", "Cd", "Se", "Cd", "Cd", "Cd", "Te", "Te", "Te", "Cd", "Te", "Se", "Si", "Si", "Si", "Si", "Si", "Si", "Si", "W", "W", "W", "W", "Si", "Si", "Si", "Si", "Si", "Si", "Si", "Si", "W", "W", "W", "W", "Si", "Si", "Si", "Si", "Si", "Si", "Si", "Si", "W", "W", "W", "W", "Si", "Si", "Si", "Si", "Si", "Si", "Si", "Si", "W", "W", "W", "W", "Si", "Si", "Si", "Si", "Si", "Si", "Si", "Si"], "cartesian_positions_angstrom": [[-9.206, 1.801, -15.393], [-5.805, 4.96, -15.347], [-12.539, 4.926, -15.352], [-2.422, 1.767, -15.343], [-8.362, 5.742, -14.82], [-5.046, 2.62, -14.773], [-1.508, 5.7, -14.747], [-11.714, 2.578, -14.735], [-3.98, 0.012, -14.161], [-10.84, 0.208, -14.089], [-0.728, 3.322, -14.062], [-7.522, 3.407, -13.969], [-6.747, 1.029, -13.482], [-13.358, 0.96, -13.46], [-3.139, 4.098, -13.395], [-10.052, 4.148, -13.381], [-9.17, 1.716, -12.829], [-5.867, 5.107, -12.788], [-4.362, 1.79, -12.665], [-12.233, 5.198, -12.581], [-1.968, 1.978, -12.428], [-8.151, 5.525, -12.387], [-1.437, 5.62, -12.248], [-11.474, 2.128, -12.216], [-6.81, 2.625, -11.117], [-4.542, 4.421, -11.03], [-13.498, 4.437, -10.709], [-9.136, 4.429, -10.673], [-11.276, 1.775, -9.334], [-2.209, 1.721, -9.326], [-4.283, -0.056, -8.881], [-13.476, 0.082, -8.814], [-6.733, 1.358, -8.7], [-9.208, 0.033, -8.686], [-9.06, 4.664, -6.677], [-11.327, 3.207, -6.805], [-4.426, 4.699, -6.739], [-6.718, 3.345, -6.689], [-0.018, 4.743, -6.737], [-2.214, 3.144, -6.85], [-9.002, 6.213, -4.5], [-11.252, 1.58, -4.5], [-4.501, 6.213, -4.5], [-6.751, 1.58, -4.5], [0.0, 6.213, -4.5], [-2.25, 1.58, -4.5], [-9.002, 4.744, -2.25], [-11.252, 3.273, -2.25], [-4.501, 4.744, -2.25], [-6.751, 3.273, -2.25], [0.0, 4.744, -2.25], [-2.25, 3.273, -2.25], [-9.002, 6.213, 0.0], [-11.252, 1.58, 0.0], [-4.501, 6.213, 0.0], [-6.751, 1.58, 0.0], [0.0, 6.213, 0.0], [-2.25, 1.58, 0.0], [-9.002, 4.744, 2.25], [-11.252, 3.273, 2.25], [-4.501, 4.744, 2.25], [-6.751, 3.273, 2.25], [0.0, 4.744, 2.25], [-2.25, 3.273, 2.25], [-9.002, 6.213, 4.5], [-11.252, 1.58, 4.5], [-4.501, 6.213, 4.5], [-6.751, 1.58, 4.5], [0.0, 6.213, 4.5], [-2.25, 1.58, 4.5], [-8.974, 4.782, 6.829], [-11.18, 3.278, 6.735], [-4.561, 4.69, 6.707], [-6.818, 3.183, 6.82], [0.001, 4.669, 6.652], [-2.289, 3.258, 6.745], [-13.499, 0.002, 8.7], [-4.635, 6.24, 8.835], [-11.176, 1.546, 8.964], [-2.332, 1.548, 8.994], [-8.935, 6.146, 9.169], [-6.798, 1.663, 9.239], [-13.464, 4.52, 10.714], [-4.672, 4.808, 11.117], [-2.381, 3.475, 11.093], [-11.07, 3.265, 11.202], [-8.965, 4.837, 11.586], [-6.842, 3.255, 11.642], [-13.505, 0.03, 12.496], [-4.79, 0.303, 13.079], [-2.2, 1.538, 13.222], [-11.205, 1.291, 13.225], [-6.904, 1.78, 14.156], [-8.975, 6.03, 14.179], [-13.248, 3.898, 14.521], [-3.591, 4.77, 14.606], [-1.708, 1.373, 15.851], [-11.045, 3.801, 15.87], [-5.289, 4.675, 16.042], [-10.97, 1.465, 16.023], [-7.602, 4.787, 16.289], [-0.681, 5.258, 16.429], [-4.014, 1.789, 16.446], [-6.389, 2.608, 17.0], [-13.259, 2.52, 17.015], [-3.062, 5.765, 17.052], [-9.901, 5.675, 17.015], [-2.224, 3.371, 17.559], [-12.368, 0.19, 17.54], [-5.672, 0.244, 17.585], [-8.956, 3.306, 17.656], [-8.191, 0.963, 18.094], [-11.56, 4.133, 18.275], [-4.735, 4.105, 18.344], [-1.389, 0.988, 18.374], [-0.552, 4.906, 18.949], [-7.31, 4.924, 18.914], [-10.687, 1.739, 18.941], [-3.917, 1.744, 18.987], [-13.167, 2.537, 19.582], [-9.801, 5.716, 19.546], [-6.459, 2.541, 19.548], [-3.058, 5.707, 19.616], [-8.997, 3.312, 20.201], [-5.616, 0.159, 20.215], [-2.227, 3.309, 20.224], [-12.36, 0.145, 20.2], [-4.754, 4.116, 20.889], [-1.368, 0.944, 20.905], [-11.5, 4.112, 20.873], [-8.116, 0.954, 20.845], [-10.634, 1.738, 21.49], [-7.257, 4.912, 21.501], [-3.878, 1.743, 21.55], [-0.495, 4.901, 21.531], [-6.441, 2.515, 22.156], [-3.046, 5.676, 22.21], [-13.177, 2.514, 22.19], [-9.812, 5.684, 22.136], [-2.188, 3.305, 22.832], [-12.316, 0.146, 22.817], [-8.942, 3.317, 22.799], [-5.576, 0.155, 22.839], [-8.095, 0.951, 23.453], [-4.702, 4.104, 23.459], [-1.308, 0.933, 23.487], [-11.452, 4.11, 23.455], [-3.847, 1.697, 24.148], [-0.491, 4.878, 24.132], [-10.653, 1.724, 24.114], [-7.271, 4.9, 24.106]]}, "structure_relaxed_in_r2scan": {"lattice_angstrom": [[0.0, 6.324, 0.0], [-13.502, 0.0, 0.0], [-0.633, -2.406, 40.246]], "species": ["W", "W", "W", "W", "Si", "Si", "Si", "Si", "Si", "Si", "Si", "Si", "W", "W", "W", "W", "Si", "Si", "Si", "Si", "Si", "Si", "Si", "Si", "Cd", "Se", "Se", "Se", "Te", "Te", "Cd", "Cd", "Te", "Cd", "Se", "Cd", "Se", "Cd", "Se", "Cd", "Cd", "Te", "Cd", "Te", "Cd", "Te", "Se", "Cd", "Se", "Cd", "Se", "Cd", "Cd", "Te", "Cd", "Te", "Cd", "Te", "Se", "Cd", "Se", "Cd", "Se", "Cd", "Cd", "Te", "Cd", "Te", "Cd", "Te", "Se", "Cd", "Se", "Cd", "Se", "Cd", "Cd", "Cd", "Te", "Te", "Cd", "Te", "Se", "Se", "Cd", "Cd", "Se", "Cd", "Cd", "Cd", "Te", "Te", "Te", "Cd", "Te", "Se", "Si", "Si", "Si", "Si", "Si", "Si", "Si", "W", "W", "W", "W", "Si", "Si", "Si", "Si", "Si", "Si", "Si", "Si", "W", "W", "W", "W", "Si", "Si", "Si", "Si", "Si", "Si", "Si", "Si", "W", "W", "W", "W", "Si", "Si", "Si", "Si", "Si", "Si", "Si", "Si", "W", "W", "W", "W", "Si", "Si", "Si", "Si", "Si", "Si", "Si", "Si"], "cartesian_positions_angstrom": [[-9.135, 1.774, -15.447], [-5.758, 4.945, -15.408], [-12.457, 4.919, -15.494], [-2.385, 1.737, -15.389], [-8.328, 5.723, -14.895], [-4.996, 2.595, -14.844], [-1.477, 5.678, -14.848], [-11.665, 2.543, -14.849], [-3.887, -0.008, -14.2], [-10.805, 0.124, -14.028], [-0.529, 3.387, -13.968], [-7.452, 3.38, -14.009], [-6.703, 0.986, -13.552], [-13.34, 0.885, -13.546], [-3.105, 4.039, -13.489], [-10.052, 4.064, -13.461], [-9.112, 1.713, -12.911], [-5.762, 5.089, -12.859], [-4.369, 1.791, -12.692], [-12.38, 4.921, -12.744], [-2.005, 1.871, -12.678], [-8.046, 5.374, -12.488], [-1.19, 5.22, -12.34], [-11.456, 2.025, -12.324], [-6.736, 2.427, -11.096], [-4.489, 4.349, -11.087], [-13.553, 4.482, -10.441], [-9.098, 4.364, -10.769], [-11.298, 1.789, -9.358], [-2.323, 1.768, -9.294], [-4.277, -0.112, -8.815], [-13.571, 0.204, -8.796], [-6.776, 1.258, -8.632], [-9.285, -0.031, -8.796], [-9.088, 4.681, -6.687], [-11.35, 3.23, -6.832], [-4.464, 4.654, -6.682], [-6.775, 3.337, -6.721], [-0.029, 4.778, -6.706], [-2.204, 3.166, -6.851], [-9.002, 6.213, -4.5], [-11.252, 1.58, -4.5], [-4.501, 6.213, -4.5], [-6.751, 1.58, -4.5], [0.0, 6.213, -4.5], [-2.25, 1.58, -4.5], [-9.002, 4.744, -2.25], [-11.252, 3.273, -2.25], [-4.501, 4.744, -2.25], [-6.751, 3.273, -2.25], [0.0, 4.744, -2.25], [-2.25, 3.273, -2.25], [-9.002, 6.213, 0.0], [-11.252, 1.58, 0.0], [-4.501, 6.213, 0.0], [-6.751, 1.58, 0.0], [0.0, 6.213, 0.0], [-2.25, 1.58, 0.0], [-9.002, 4.744, 2.25], [-11.252, 3.273, 2.25], [-4.501, 4.744, 2.25], [-6.751, 3.273, 2.25], [0.0, 4.744, 2.25], [-2.25, 3.273, 2.25], [-9.002, 6.213, 4.5], [-11.252, 1.58, 4.5], [-4.501, 6.213, 4.5], [-6.751, 1.58, 4.5], [0.0, 6.213, 4.5], [-2.25, 1.58, 4.5], [-8.971, 4.79, 6.812], [-11.184, 3.304, 6.723], [-4.558, 4.694, 6.697], [-6.816, 3.198, 6.824], [-0.004, 4.682, 6.652], [-2.287, 3.262, 6.755], [-13.515, -0.004, 8.732], [-4.63, 6.237, 8.841], [-11.186, 1.545, 8.915], [-2.336, 1.561, 9.002], [-8.946, 6.149, 9.167], [-6.8, 1.661, 9.217], [-13.453, 4.528, 10.731], [-4.671, 4.795, 11.098], [-2.368, 3.493, 11.117], [-11.044, 3.263, 11.148], [-8.968, 4.847, 11.539], [-6.854, 3.241, 11.646], [-13.444, 0.021, 12.558], [-4.782, 0.304, 13.07], [-2.174, 1.521, 13.223], [-11.175, 1.371, 13.223], [-6.916, 1.749, 14.127], [-9.055, 6.018, 14.231], [-13.16, 3.887, 14.535], [-3.63, 4.748, 14.581], [-1.762, 1.399, 15.876], [-10.971, 3.801, 15.942], [-5.274, 4.603, 16.054], [-10.88, 1.497, 16.186], [-7.536, 4.854, 16.395], [-0.766, 5.034, 16.476], [-4.049, 1.747, 16.464], [-6.388, 2.585, 17.061], [-13.235, 2.519, 17.057], [-3.071, 5.74, 17.063], [-9.85, 5.683, 17.074], [-2.284, 3.318, 17.537], [-12.354, 0.193, 17.594], [-5.676, 0.205, 17.589], [-8.935, 3.257, 17.623], [-8.164, 0.936, 18.159], [-11.537, 4.134, 18.309], [-4.746, 4.08, 18.376], [-1.378, 0.957, 18.388], [-0.518, 4.906, 18.942], [-7.298, 4.876, 18.951], [-10.682, 1.723, 18.956], [-3.918, 1.723, 19.006], [-13.16, 2.531, 19.613], [-9.79, 5.695, 19.594], [-6.438, 2.512, 19.6], [-3.052, 5.685, 19.633], [-8.983, 3.293, 20.22], [-5.608, 0.13, 20.241], [-2.222, 3.295, 20.245], [-12.352, 0.133, 20.229], [-4.732, 4.104, 20.938], [-1.375, 0.937, 20.94], [-11.495, 4.097, 20.916], [-8.099, 0.933, 20.898], [-10.62, 1.734, 21.518], [-7.245, 4.905, 21.551], [-3.861, 1.74, 21.585], [-0.488, 4.91, 21.574], [-6.436, 2.51, 22.208], [-3.048, 5.676, 22.249], [-13.166, 2.512, 22.217], [-9.809, 5.668, 22.188], [-2.186, 3.312, 22.852], [-12.305, 0.138, 22.841], [-8.925, 3.305, 22.832], [-5.578, 0.148, 22.868], [-8.089, 0.95, 23.492], [-4.694, 4.124, 23.526], [-1.303, 0.954, 23.543], [-11.454, 4.121, 23.51], [-3.864, 1.704, 24.194], [-0.492, 4.888, 24.182], [-10.636, 1.724, 24.148], [-7.279, 4.906, 24.164]]}}], "notes_on_the_results": {"notes": ["in cells 2 and 3 the two interfaces together are rich in the semiconductor's anions, as the search could choose among a face's endings and add atoms; a real contact with fewer to draw on could have another barrier", "at electron barriers under 0.14 eV the Fermi level is inside r²SCAN's own conduction band, whose electrons may hold the barrier up", "the search could add or remove atoms at the chemical potentials given, as if from a reservoir, and the interface energy includes what that gained; had the two crystals been their only source, with pure elements left over or the alloy's proportions shifted, the same cells would give 2.18 J/m², or less if those elements reacted in turn"]}, "run_times": ["structure search with the learned potential PET-MAD, 5 runs (103 to 162 atoms): 617 to 816 s each on 16 vCPUs (AMD EPYC).", "r²SCAN relaxation in our DFT code, 3 runs (103 to 162 atoms): 172 to 594 s each on 16 vCPUs (AMD EPYC, Intel Xeon).", "r²SCAN single point in our DFT code (162 atoms): 1,271 s on 16 vCPUs (Intel Xeon).", "r²SCAN single point in our DFT code, 2 runs (103 to 151 atoms): 151 to 349 s each on 16 vCPUs (Intel Xeon)."]}